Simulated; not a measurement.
{"formula": "BaMgIrAl2", "space_group": "P4/mmm", "property": "magnetic ground state among collinear orders", "method": {"name": "r²SCAN", "program": "dft", "known_error": "On metals with no moment on V to Ni or in an f shell in our tests, it told rightly whether a magnet has a net moment or is an antiferromagnet in 4 of 7, gave moments to 7 of 18 that have no magnetic order, and made weak magnets' moments several times too large. Its competing phases and elements may have used any of our builds. Put on one zero, their energies agreed within 0.13 meV per atom in nine of ten, but about one magnetic run in fifty ended in another state."}, "notes": ["The moments are spins alone, and a site's is that within a sphere whose radius is about 0.4 of its atom's shortest bond.", "The values with spin–orbit coupling rest on a further run, with no atom moved and the spins started along c. All the others leave it out."], "caution": "Some of these results are doubtful; see the notes after them.", "values": {"magnetic_order": "ferromagnetic", "kind_of_order_is_decided_in_this_method": true, "net_moment_μB_per_formula_unit": 0.62, "magnetisation_T": 0.061, "site_moments_μB": {"Ba": 0.11, "Ir": 0.12}, "spin_polarisation_at_fermi_level_percent": -16, "with_spin_orbit": {"net_spin_moment_μB_per_formula_unit": 0.64}, "without_it_on_the_same_k_points": {"net_spin_moment_μB_per_formula_unit": 0.65}, "list_of_orders": [{"order": "parallel spins", "energy_meV_per_magnetic_atom": 0}, {"order": "no moments", "energy_meV_per_magnetic_atom": 18.0}]}, "structure": {"cell": {"a": 4.826, "c": 5.095}, "sites": [["Ba", "1a", 0, 0, 0], ["Mg", "1c", 0.5, 0.5, 0], ["Ir", "1d", 0.5, 0.5, 0.5], ["Al", "2e", 0, 0.5, 0.5]], "relaxed_in": "r²SCAN", "starting_structure": "a calculated one from the Alexandria database"}, "ground_state": {"method": "r²SCAN", "program": "dft", "energy_above_hull_meV_per_atom": 23}, "notes_on_the_results": {"notes": ["By their coarse meshes of k-points, the list's energies can be several meV off.", "The polarisation is averaged over about 0.1 eV, and is negative since it favours the minority spin.", "DFT often gives a metal weak moments that the real one lacks, so this one's may not be real.", "This is the lowest state found from six collinear starts. The list's distances and energies, per Ir, are from rougher runs with fewer k-points, on the structure relaxed from parallel spins. With the two compared states relaxed and with the full k-points, the best other state lies 16.3 meV per Ir higher. Most of the moment lies outside the spheres of the atoms that count as magnetic, so these energies aren't couplings between those atoms' spins."]}}